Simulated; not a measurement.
{"formula": "AuGaCr4S8", "space_group": "F-43m", "property": "phonon spectrum", "method": {"name": "harmonic phonons by finite displacements in r²SCAN", "program": "The DFT code for the forces and phonopy 4.13 for the interpolation, with our own scripts for the force constants and sums", "known_error": "In our tests of r²SCAN on magnetic insulators, mostly with a U, the highest optical frequency at Γ, without any longitudinal shift, was typically 1% from the measured one and at worst 35% (17 crystals), and the entropy, which lacks the spins' part, up to 22% too low (4)."}, "notes": ["The force constants are from frozen waves at 4 distinct wavevectors, on a superlattice that is at least 14 Å across.", "Its magnetic state has less symmetry than its space group, as has any distortion that comes with it, which can split modes, and where it makes two kinds of one named point, the softer is listed.", "The LO–TO splitting is from Born charges and ε∞ found by perturbation theory with PBEsol+U, on the crystal as relaxed in PBEsol+U, with a U of 2.8 eV on Cr, so the longitudinal modes and the highest frequency are less sure than the rest.", "The sums over the modes are given whether or not the crystal survives to each temperature, and leave out anharmonicity, thermal expansion and the spins' part.", "An instability between the calculated wavevectors could be missed, as could a weak one to a uniform strain.", "The Debye temperature is that of a Debye spectrum with the same mean frequency, and can lie far from the usual one, which rests on the sound waves.", "The dispersion's lines are in the reciprocal axes of the conventional cell, and run from Γ up to the wave that doubles the primitive cell. A point with * is interpolated, which is least sure for the lowest branches, and can make a real mode imaginary. At ζ = 0 the longitudinal modes have their shift for that direction. The moments make some equivalent directions unlike. Each line is only one of those, and its indices don't say which.", "The values leave out spin–orbit coupling.", "The remaining notes are on the crystal's structure and ground state.", "r²SCAN can choose the wrong magnetic order, or give one to a crystal that really has none."], "caution": "The crystal's structure or ground state is in some doubt; see the notes after the results.", "values": {"has_imaginary_modes": false, "highest_frequency_cm-1": 409, "optical_frequencies_at_gamma_cm-1": [64, 66, 66, 134, 134, 136, 136, 136, 139, 196, 202, 230, 230, 234, 235, 235, 238, 250, 251, 286, 286, 290, 292, 312, 312, 313, 314, 315, 327, 327, 328, 347, 347, 350, 365, 379, 379, 382, 409], "frequencies_at_zone_boundary_cm-1": {"X": [47, 48, 62, 104, 111, 114, 116, 127, 155, 169, 171, 176, 181, 184, 185, 186, 222, 224, 243, 254, 264, 266, 270, 284, 286, 306, 309, 311, 312, 315, 319, 333, 338, 340, 343, 345, 351, 366, 369, 371, 386, 386], "L": [47, 48, 60, 85, 86, 105, 110, 128, 142, 161, 162, 166, 186, 186, 190, 218, 223, 244, 250, 252, 259, 260, 262, 284, 286, 306, 308, 308, 313, 314, 320, 332, 335, 336, 340, 342, 358, 366, 369, 369, 388, 402]}, "dispersion_cm-1": {"(ζ, 0, 0)": {"ζ = 0": [0, 0, 0, 64, 66, 66, 134, 134, 136, 136, 136, 139, 196, 202, 230, 230, 234, 235, 235, 238, 249, 251, 287, 290, 292, 294, 312, 312, 313, 314, 315, 327, 328, 328, 347, 350, 362, 365, 379, 380, 382, 409], "ζ = 1/2*": [39, 41, 58, 76, 80, 101, 127, 129, 130, 145, 150, 151, 192, 197, 211, 216, 226, 240, 250, 251, 252, 253, 267, 286, 288, 309, 311, 312, 312, 313, 314, 330, 331, 332, 344, 347, 362, 364, 375, 377, 378, 403], "ζ = 1": [47, 48, 62, 104, 111, 114, 116, 127, 155, 169, 171, 176, 181, 184, 185, 186, 222, 224, 243, 254, 264, 266, 270, 284, 286, 306, 309, 311, 312, 315, 319, 333, 338, 340, 343, 345, 351, 366, 369, 371, 386, 386]}, "(ζ, ζ, 0)": {"ζ = 0": [0, 0, 0, 64, 66, 66, 134, 134, 136, 136, 136, 139, 196, 202, 230, 230, 234, 235, 235, 238, 249, 251, 287, 290, 292, 294, 312, 312, 313, 314, 315, 327, 328, 328, 347, 350, 362, 365, 379, 380, 382, 409], "ζ = 1/2*": [47, 48, 58, 81, 89, 110, 127, 136, 136, 137, 152, 170, 187, 188, 207, 216, 217, 244, 245, 252, 254, 260, 266, 283, 290, 305, 309, 310, 312, 314, 318, 331, 334, 334, 340, 345, 357, 365, 367, 376, 383, 400], "ζ = 1": [48, 48, 60, 104, 104, 115, 115, 123, 152, 169, 171, 171, 181, 184, 186, 186, 233, 233, 241, 253, 264, 264, 272, 284, 284, 307, 309, 310, 311, 311, 324, 334, 334, 339, 339, 343, 351, 364, 367, 367, 386, 387]}, "(ζ, ζ, ζ)": {"ζ = 0": [0, 0, 0, 64, 66, 66, 134, 134, 136, 136, 136, 139, 196, 202, 230, 230, 234, 235, 235, 238, 249, 251, 287, 289, 292, 295, 312, 312, 313, 314, 315, 327, 328, 328, 347, 349, 363, 365, 379, 379, 382, 409], "ζ = 1/4*": [36, 36, 55, 70, 71, 98, 121, 124, 132, 142, 150, 152, 191, 195, 220, 222, 227, 239, 246, 247, 254, 256, 270, 285, 287, 309, 309, 311, 311, 313, 314, 330, 331, 331, 344, 346, 362, 365, 374, 375, 385, 406], "ζ = 1/2": [47, 48, 60, 85, 86, 105, 110, 128, 142, 161, 162, 166, 186, 186, 190, 218, 223, 244, 250, 252, 259, 260, 262, 284, 286, 306, 308, 308, 313, 314, 320, 332, 335, 336, 340, 342, 358, 366, 369, 369, 388, 402]}}, "density_of_states": {"bin_width_cm-1": 25, "percent_of_modes": [0, 4, 4, 3, 6, 6, 5, 6, 5, 6, 9, 5, 14, 12, 9, 4, 1]}, "mean_frequency_cm-1": 243, "mean_frequency_by_element_cm-1": {"Au": 62, "Ga": 173, "Cr": 233, "S": 279}, "debye_temperature_of_the_mean_frequency_K": 466, "widest_gap_cm-1": 0, "zero_point_energy_meV_per_atom": 45.2, "vibrational_free_energy_meV_per_atom": {"50 K": 45, "100 K": 42, "200 K": 30, "298 K": 7, "600 K": -101, "1000 K": -304}, "vibrational_entropy_J_per_K_mol_atoms": {"50 K": 2.2, "100 K": 7.1, "200 K": 17.6, "298 K": 25.8, "600 K": 42.1, "1000 K": 54.5}, "isochoric_heat_capacity_J_per_K_mol_atoms": {"50 K": 4.0, "100 K": 10.8, "200 K": 19.0, "298 K": 21.9, "600 K": 24.1, "1000 K": 24.6}, "isochoric_specific_heat_at_298_K_J_per_g_K": 0.42, "mean_on_site_force_constant_N_per_m": {"Au": 64, "Ga": 149, "Cr": 191, "S": 160}, "rms_displacement_along_one_axis_at_298_K_Å": {"Au": 0.115, "Ga": 0.081, "Cr": 0.077, "S": 0.08}, "rms_displacement_along_one_axis_at_0_K_Å": {"Au": 0.04, "Ga": 0.041, "Cr": 0.042, "S": 0.047}}, "structure": {"cell": {"a": 10.072}, "sites": [["Au", "4a", 0, 0, 0], ["Ga", "4c", 0.25, 0.25, 0.25], ["Cr", "16e", 0.6279, 0.6279, 0.6279], ["S", "16e", 0.3829, 0.3829, 0.3829], ["S", "16e", 0.8615, 0.8615, 0.8615]], "relaxed_in": "r²SCAN", "starting_structure": "a guess, made by putting other elements into another crystal's structure, and relaxing or resizing it with learned potentials"}, "ground_state": {"method": "r²SCAN", "program": "dft", "energy_above_hull_meV_per_atom": 7, "magnetic_order": "antiferromagnetic"}, "notes_on_the_results": {"notes": ["The optical frequencies at Γ are without the shift of the longitudinal modes, which takes none above the highest.", "The zone's boundary is listed only where a wave doubles the cell. The softest mode there has 89% of its kinetic energy on Au, and moves the atoms mostly across the wavevector. Au moves furthest.", "The spectrum has no gap wider than 6 cm⁻¹.", "The forces are those of its calculated antiferromagnetic order at 0 K.", "The remaining notes are on the crystal's structure and ground state.", "In its magnetic order, a distortion strains the crystal by up to 0.3%, which is averaged out in the structure that is given.", "Without a U, the gap in r²SCAN of a compound with moments on an open d shell can be several times too narrow."]}, "run_times": {"this_property": ["r²SCAN single point, 60 runs (spin-polarised): from 30 s (28 atoms, 64 k-points) to 2.5 min (56 atoms, 32 k-points) on 16 vCPUs (AMD EPYC), summing to 88 min.", "PBEsol+U single point, 2 runs (28 atoms, spin-polarised): 29 s (36 k-points) and 59 s (72 k-points) on 4 vCPUs (AMD EPYC).", "PBEsol+U single point (28 atoms, 128 k-points, spin-polarised): 22 s on 16 vCPUs (AMD EPYC).", "PBEsol+U relaxation (28 atoms, 36 k-points, spin-polarised, 5 steps): 27 s on 16 vCPUs (AMD EPYC).", "PBEsol+U single point with band energies, 2 runs (28 atoms, 72 k-points, spin-polarised): 20 s (bands at 3 k-points) and 48 s (bands at 45 k-points) on 16 vCPUs (AMD EPYC).", "PBEsol+U DFPT permittivity and Born charges with their ground state (28 atoms, 75 k-points, further k-points of its own for the field's response, spin-polarised): 3.1 min on 16 vCPUs (AMD EPYC).", "phonopy, phonon spectrum and thermal properties from given force constants (14 atoms): 3 s on 4 vCPUs (AMD EPYC).", "phonopy, phonon density of states from given force constants (14 atoms): 2 s on 4 vCPUs (AMD EPYC).", "phonopy, phonon dispersion from given force constants (14 atoms): 2 s on 4 vCPUs (AMD EPYC).", "Together these used 25 vCPU-hours."]}}